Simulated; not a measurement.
{"formula": "Ca2MnIr4Ga3", "space_group": "P-4m2", "property": "electric field gradients and quadrupole couplings", "method": {"name": "r²SCAN", "program": "dft", "known_error": "These runs use the DFT code's usual PAW data, as the ground state did."}, "notes": ["The gradients are for atoms at rest. Vzz is the tensor's principal value of largest size. A coupling is the size of eQVzz/h, for the isotope's tabulated quadrupole moment Q (Stone, IAEA, INDC(NDS)-0833, 2021). A site's number counts its element's sites in the structure's order.", "Spin–orbit coupling is left out, which can move the gradients at and beside Ir. In our tests it moved some heavy elements' by next to nothing, and Bi's in Bi₂Se₃ by over half.", "The gradients are those of the magnetic state, whose order, uneven filling of the orbitals or slight distortion can give a site a gradient or an asymmetry that the structure's symmetry forbids. Where it makes a site's atoms differ, the largest is given. An NQR line leaves out the hyperfine field of that order, which would split it.", "The remaining notes are on the crystal's structure and ground state.", "r²SCAN can give a metal moments that are too large, or that the real one lacks, and can choose the wrong order."], "caution": "Some of these results are doubtful; see the notes after them.", "structure": {"cell": {"a": 4.204, "c": 10.254}, "sites": [["Ca", "2g", 0, 0.5, 0.2591], ["Mn", "1a", 0, 0, 0], ["Ir", "1c", 0.5, 0.5, 0.5], ["Ir", "1d", 0, 0, 0.5], ["Ir", "2g", 0, 0.5, 0.8685], ["Ga", "1b", 0.5, 0.5, 0], ["Ga", "2g", 0, 0.5, 0.6283]], "relaxed_in": "r²SCAN", "starting_structure": "a calculated one from the Alexandria database"}, "values": {"sites": {"Ca": {"Vzz_1e21_V_per_m2": -0.11, "asymmetry": 0.81, "isotope": "43Ca", "quadrupole_coupling_size_MHz": 0.107, "highest_NQR_line_MHz": 0.021}, "Mn": {"Vzz_1e21_V_per_m2": 0.38, "asymmetry": 0.0, "isotope": "55Mn", "quadrupole_coupling_size_MHz": 3.02, "highest_NQR_line_MHz": 0.905}, "Ir1": {"Vzz_1e21_V_per_m2": 23.6, "asymmetry": 0.0, "Vzz_axis": "along c", "isotope": "191Ir", "quadrupole_coupling_size_MHz": 465, "highest_NQR_line_MHz": 232}, "Ir2": {"Vzz_1e21_V_per_m2": 22.3, "asymmetry": 0.0, "Vzz_axis": "along c", "isotope": "191Ir", "quadrupole_coupling_size_MHz": 439, "highest_NQR_line_MHz": 220}, "Ir3": {"Vzz_1e21_V_per_m2": -9.57, "asymmetry": 0.02, "Vzz_axis": "along c (towards a neighbouring Ga)", "isotope": "191Ir", "quadrupole_coupling_size_MHz": 189, "highest_NQR_line_MHz": 94.5}, "Ga1": {"Vzz_1e21_V_per_m2": 0.38, "asymmetry": 0.0, "isotope": "69Ga", "quadrupole_coupling_size_MHz": 1.58, "highest_NQR_line_MHz": 0.788}, "Ga2": {"Vzz_1e21_V_per_m2": -3.16, "asymmetry": 0.09, "isotope": "69Ga", "quadrupole_coupling_size_MHz": 13.1, "highest_NQR_line_MHz": 6.54}}}, "ground_state": {"method": "r²SCAN", "program": "dft", "energy_above_hull_meV_per_atom": 27, "magnetic_order": "antiferromagnetic"}, "notes_on_the_results": {"notes": ["By Löwdin's projections in the DFT code, Ir1's d orbitals hold 8.17 electrons, and dxy + dx²−y² − (dxz + dyz)/2 − dz² is −0.17, with z along the axis of Vzz; Ir2's d orbitals hold 8.17 electrons, and dxy + dx²−y² − (dxz + dyz)/2 − dz² is −0.17, with z along the axis of Vzz; Ir3's d orbitals hold 8.28 electrons, and dxy + dx²−y² − (dxz + dyz)/2 − dz² is +0.10, with z along the axis of Vzz. These counts move charge from anions to cations, so they compare only between sites with like neighbours, and to about 0.03 electron. A positive imbalance makes Vzz more positive, but uneven p orbitals, which aren't counted, often outweigh it.", "The gradient at Ir1, Ir2 and Ir3 is less sure than the known error says.", "At Ca, Mn, Ga1 and Ga2, a coarser mesh of k-points may change the gradient by up to a quarter, or by 0.04 × 10²¹ V/m² where it is small.", "Where the asymmetry is near 1, Vzz's sign and axis say little."]}, "run_times": {"this_property": ["r²SCAN single point with electric field gradients (20 atoms, 512 k-points, spin-polarised): 2.2 min on 16 vCPUs (Intel Xeon).", "r²SCAN single point with electric field gradients on a coarser k-mesh as a check (20 atoms, 294 k-points, spin-polarised): 12 min on 4 vCPUs (Intel Xeon).", "r²SCAN single point (20 atoms, 294 k-points, spin-polarised): 1.9 min on 16 vCPUs (Intel Xeon).", "Together these used 1.9 vCPU-hours."]}}